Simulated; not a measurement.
{"material": "amorphous In₇₃Al₁₃Sn₈Ga₆ oxide", "nominal_atomic_percent": {"Al": 5.12, "Ga": 2.36, "In": 28.74, "O": 60.63, "Sn": 3.15}, "how_its_cells_were_made": "The learned potential PET-MAD-S 1.6 cooled 6 melts of about 100 atoms (starting temperature 2900 to 3600 K) at 64 to 79 K/ps, with its pressure corrected to DFT's, to 45% of their starting temperature, and then to 300 K in a few ps. VASP, in r²SCAN+rVV10 without spin, then relaxed each glass's atoms and volume at 0 K. Springs kept the hot anions from pairing. So fast a quench leaves more disorder than a real glass has, and the composition may really crystallise or unmix.", "cell": "Number 1 of 6. One cell's values scatter about the glass's.", "atoms_in_the_cell": {"Al": 5, "Ga": 2, "In": 29, "O": 60, "Sn": 3}, "structure": {"method": "A learned potential's quench, last relaxed in r²SCAN+rVV10 by our DFT code.", "cubic_cell_side_angstrom": 10.868, "positions_angstrom": {"Al": [[1.57, 7.67, 10.24], [1.32, 4.44, 9.97], [0.72, 3.32, 1.73], [9.71, 4.19, 8.27], [7.69, 8.37, 6.38]], "Ga": [[10.82, 7.6, 2.15], [10.13, 1.15, 9.73]], "In": [[2.69, 6.25, 1.77], [3.93, 9.87, 10.14], [10.31, 5.85, 5.3], [7.51, 3.84, 4.95], [8.71, 1.6, 2.0], [3.75, 9.36, 2.55], [6.04, 7.02, 0.51], [7.35, 9.78, 9.22], [1.96, 7.85, 4.96], [4.39, 4.6, 9.92], [3.66, 1.62, 1.18], [2.63, 3.42, 4.05], [7.77, 6.63, 3.2], [4.35, 7.49, 8.03], [4.91, 6.42, 5.02], [6.76, 9.79, 1.56], [0.15, 9.74, 7.84], [8.5, 0.99, 7.07], [5.78, 4.07, 2.13], [10.63, 2.37, 4.63], [6.45, 2.0, 10.04], [0.79, 10.8, 1.99], [9.24, 7.34, 9.93], [5.43, 10.8, 6.83], [9.02, 4.56, 0.69], [2.63, 1.67, 8.72], [5.74, 1.17, 3.85], [4.85, 3.36, 6.86], [7.2, 5.81, 7.86]], "O": [[5.75, 3.53, 8.75], [10.09, 3.21, 2.62], [8.31, 7.97, 8.02], [9.02, 5.03, 6.87], [1.51, 7.98, 1.16], [9.95, 10.59, 6.05], [6.11, 5.35, 3.77], [4.49, 5.6, 0.97], [7.13, 2.69, 3.16], [5.89, 1.89, 5.81], [5.76, 6.38, 9.34], [3.72, 7.73, 6.07], [1.5, 9.42, 6.34], [5.05, 0.16, 2.16], [0.1, 3.81, 0.16], [1.84, 4.51, 2.42], [3.51, 4.81, 5.36], [8.72, 8.07, 4.91], [4.83, 8.72, 0.74], [10.23, 0.7, 3.45], [7.31, 10.07, 6.19], [3.51, 7.37, 3.37], [1.9, 5.97, 10.53], [9.44, 2.47, 8.56], [6.79, 0.84, 8.27], [7.68, 10.82, 3.22], [0.52, 6.91, 3.74], [9.28, 10.59, 8.77], [8.87, 5.19, 4.04], [4.48, 10.49, 4.82], [0.14, 8.21, 9.38], [4.2, 1.01, 9.98], [2.86, 8.35, 9.31], [6.5, 8.02, 2.57], [3.48, 5.52, 8.14], [2.64, 10.48, 0.99], [1.72, 1.92, 2.0], [10.21, 0.8, 0.64], [6.25, 4.73, 6.33], [0.88, 0.6, 8.92], [2.0, 9.81, 3.71], [0.6, 4.48, 8.37], [7.14, 0.2, 0.05], [1.77, 1.68, 4.88], [8.07, 2.76, 0.37], [10.08, 9.22, 2.52], [2.84, 3.04, 7.18], [8.84, 2.39, 5.61], [6.33, 7.28, 6.43], [2.64, 3.32, 10.1], [8.84, 5.28, 9.47], [3.43, 0.38, 7.23], [9.78, 6.58, 1.04], [5.13, 3.01, 0.5], [7.63, 8.35, 10.78], [5.36, 9.33, 8.51], [4.32, 2.7, 3.1], [7.27, 5.48, 1.36], [1.02, 6.58, 6.45], [0.77, 4.11, 5.31]], "Sn": [[2.58, 10.85, 5.44], [9.24, 9.97, 4.25], [2.03, 4.88, 6.87]]}}, "density": {"method": "The volume that VASP's r²SCAN+rVV10 gave after the learned potential's quench.", "known_error": "It was 4% from the measured density (root mean square) in 45 oxide glasses and dense films.", "g_per_cm3": 6.36}, "thermal_conductivity": {"method": "Calculated by the harmonic theory of Allen and Feldman, in r²SCAN+rVV10 without spin, by our plane-wave PAW DFT code. That relaxed the cell's atoms again at its volume, to 0.003 eV/Å, and found its force constants by perturbation theory, at 500 eV and Γ. They were interpolated to 4×4×4 wavevectors, with the long-ranged forces of the Born charges. A mode's diffusivity sums its couplings to the others by the heat flux, and we gave that sum's delta function a Gaussian's standard deviation of 1.1 meV, which is four spacings of the lower half of the modes. The modes have Bose–Einstein statistics, and the structure is frozen at every temperature. Anharmonicity, the long free paths of sound waves, any electrons' heat and a film's interfaces are left out.", "known_error": "It usually reads low, and it failed its check on films. For about 55 bulk oxide glasses at room temperature, it gave a median 0.8 of the measured value, and 0.65 to 1.1 for eight in ten. About a quarter of those were measured as diffusivities, which we multiplied by our own heat capacities. For 19 oxide and nitride films the median was 0.8 too, but that range was 0.5 to 1.6, and it predicted the changes between one laboratory's films no better than assuming none. In–Zn and In–Ga–Zn oxides read 0.45 to 0.75, and no oxide of Hf or Zr could be checked. Other temperatures are nearly unchecked, and the cold values can be much lower still, as Si₃N₄'s was at 100 K.", "cautions": ["Some of these results are doubtful; see the notes after them."], "at_300_k_w_per_m_k": 0.782, "along_x_y_and_z_at_300_k_w_per_m_k": [0.768, 0.804, 0.775], "by_temperature_w_per_m_k": {"100 K": 0.442, "150 K": 0.58, "200 K": 0.674, "250 K": 0.738, "300 K": 0.782, "400 K": 0.836, "500 K": 0.865, "600 K": 0.882}, "notes_on_the_results": {"cautions": ["In this cell, the Bragg reflections are near or over our limit for a glass, so there may be some crystalline order."]}}, "dielectric_response": {"method": "Perturbation theory in r²SCAN+rVV10 by our DFT code, on a shifted 2×2×2 mesh, with the ions' part from the harmonic modes at Γ. One soft mode can dominate that part in a cell.", "known_error": "These weren't themselves checked against measurements. In 356 oxide cells both constants were a median 2% above those of a method in VASP, whose static constant erred by about 25% against measured oxides. That one was 1.6 to 1.8 times too high for five of nine films with much La or Zr, and only 0.4 to 0.6 of the four highest measured constants, those of Nb₂O₅, SrTa₂O₆, LaLuO₃ and a bismuth borate.", "electronic_dielectric_constant": 4.14, "static_dielectric_constant": 14.5, "mean_born_charges_e": {"Al": 2.72, "Ga": 2.89, "In": 3.26, "O": -2.09, "Sn": 3.89}}, "run_times": ["r²SCAN+rVV10 relaxation, perturbation theory with a field and Allen–Feldman sums in our DFT code (99 atoms): 606 s on 16 vCPUs (AMD EPYC)."]}